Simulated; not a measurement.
{"formula": "Zr2AuIn", "space_group": "I4/mmm", "property": "magnetic ground state among collinear orders", "method": {"name": "r²SCAN", "program": "dft", "known_error": "On metals with no moment on V to Ni or in an f shell in our tests, it told rightly whether a magnet has a net moment or is an antiferromagnet in 4 of 7, gave moments to 7 of 18 that have no magnetic order, and made weak magnets' moments several times too large. Its competing phases and elements may have used any of our builds. Put on one zero, their energies agreed within 0.13 meV per atom in nine of ten, but about one magnetic run in fifty ended in another state."}, "notes": ["The moments are spins alone, and a site's is that within a sphere whose radius is about 0.4 of its atom's shortest bond.", "The values with spin–orbit coupling rest on a further run, with no atom moved and the spins started along c. All the others leave it out."], "caution": "Some of these results are doubtful; see the notes after them.", "structure": {"cell": {"a": 4.375, "c": 8.621}, "sites": [["Zr", "4d", 0, 0.5, 0.25], ["Au", "2a", 0, 0, 0], ["In", "2b", 0, 0, 0.5]], "relaxed_in": "r²SCAN", "starting_structure": "a calculated one from the Alexandria database"}, "values": {"magnetic_order": "antiferromagnetic", "kind_of_order_is_decided_in_this_method": true, "net_moment_μB_per_formula_unit": 0.0, "site_moments_μB": {"Zr": [0.29, -0.29]}, "with_spin_orbit": {"sizes_of_spin_moments_μB": {"Zr": 0.28}}, "without_it_on_the_same_k_points": {"sizes_of_spin_moments_μB": {"Zr": 0.29}}, "list_of_orders": [{"order": "the ground state's order (spins opposed in half of the Zr–Zr pairs at 3.10 Å and half at 4.28 Å)", "energy_meV_per_magnetic_atom": -10.2}, {"order": "spins opposed in none of the Zr–Zr pairs at 3.10 Å and all at 4.28 Å (0.4 μB on Zr)", "energy_meV_per_magnetic_atom": -6.7}, {"order": "parallel spins (0.4 μB on Zr)", "energy_meV_per_magnetic_atom": -5.2}, {"order": "no moments", "energy_meV_per_magnetic_atom": 0}]}, "ground_state": {"method": "r²SCAN", "program": "dft", "energy_above_hull_meV_per_atom": 43}, "notes_on_the_results": {"notes": ["By their coarse meshes of k-points, the list's energies can be several meV off.", "Another structure of this formula, one from Alexandria in space group P4/mmm, lies 18 meV per atom below the crystal.", "Spins are opposed in half of the Zr–Zr pairs at 3.09 Å and in half at 4.31 Å. The spins form (101) layers 2.0 Å apart, two up and two down. Only some starts reach its moments, and DFT often gives such a metal moments that the real one lacks, so this one's may not be real.", "This is the lowest state found from ten collinear starts. The list's distances and energies, per Zr, are from rougher runs with fewer k-points, on the structure relaxed from parallel spins. With the two compared states relaxed and with the full k-points, this state lies 6.9 meV per Zr below the state without moments.", "In its magnetic order, a distortion shifts atoms by up to 0.01 Å, which is averaged out in the structure that is given."]}}